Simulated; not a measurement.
{"step": "the O vacancy + H₂ → 2 H on its cations", "site": "a vacancy of O", "place": "2.1 Å into the amorphous Al₂O₃ from interface 2, amorphous InGaZn₄O₇ over amorphous Al₂O₃", "stack": "amorphous Al₂O₃ on amorphous InGaZn₄O₇", "series": ["the reactions of one O vacancy (at O129, a vacancy of O) in a stack of amorphous Al₂O₃ on amorphous InGaZn₄O₇, by the reagent", "the step the O vacancy + H₂ → 2 H on its cations, at the O vacancy of amorphous Al₂O₃ in a stack of amorphous Al₂O₃ on amorphous InGaZn₄O₇, by its depth at interface 2, amorphous InGaZn₄O₇ over amorphous Al₂O₃"], "model": "The clean cell has 273 atoms and is 11.0 × 11.0 Å in the plane. It repeats 14 Å of amorphous InGaZn₄O₇ and 11 Å of amorphous Al₂O₃, with no vacuum. The periodic stack has 14 Å of amorphous InGaZn₄O₇ and 11 Å of amorphous Al₂O₃, with two abrupt interfaces and no hydrogen. Both glasses were melted and quenched together, with walls to keep their cations from mixing, on the learned potential NEP89, and then annealed on the learned potential PET-MAD, while a restraint kept the layers from polarising along the normal. This one was chosen from 10 that r²SCAN relaxed, by their energies, gaps, built-in fields and odd coordinations. r²SCAN aged it by keeping whichever of 490 local disturbances lowered it, and relaxed its atoms and its period at a fixed area. The disorder of so small a cell leaves a built-in field of about 0.6 V/nm in the amorphous Al₂O₃, in r²SCAN. It is one model of many possible local structures.", "method": "Plane-wave PAW DFT in our DFT code, with waves that fade out about a cutoff of 510 eV and end at 561, the one k-point (¼, ¼, ¼) and 0.01 eV of Gaussian smearing. A model of springs sketched routes for this step, with its possible partners and the sides from which they meet. A learned potential followed those, and proposed 4 routes. The meta-GGA r²SCAN took a single point at each one's top, and relaxed the ends of the lowest 3, with all atoms free in a fixed lattice. It ran a climbing-image nudged elastic band of five inner images on 1 of them. The screened hybrid HSE06 then relaxed that route's ends and band again. The values in the double range-separated hybrid HISS are single points on HSE06's structures. The values in r²SCAN+rVV10 and the GGA RPBE are single points on r²SCAN's structures. The periodic images of each stage's fitted dipole are removed by this study's own model of layered dielectrics. Every functional's start, top and end were solved with a search for lower electronic states. This is one step at one site of one model, and another mechanism can be lower. The energies have no vibrations, tunnelling or temperature.", "known_errors": "Against 10 measured activation energies of H₂'s reaction with dangling bonds and of the H's loss, with zero-point terms, HSE06 was 0.35 eV off on average (16% of their size). That missed our marks, but beat predicting no change between like cases. The others' mean misses were: HISS 0.36 eV (17%), r²SCAN 0.39 eV (18%). At the Si and Ge of a channel, its barriers counted from H₂ in the gas were on average 0.33 eV too low (21%), and its energies to free an H atom 0.48 eV too high (18%). Some of the measured barriers count from H₂ dissolved in the oxide, which could move that first error by 0.1 eV (6%) either way. Those are all in Si, SiGe, SiC or SiO₂, and no other material's, passivant's or step's energy was checked. In 162 cases drawn at random, a wider search from another seed found a top over 0.1 eV lower in r²SCAN for 11, by up to 1.05 eV (65% of its barrier). In 124 cases, VASP's r²SCAN barrier on the same structures differed by 0.01 eV on average (0.9%). A site alone was relaxed once from the clean stack's structure, with no search for lower forms. ", "notes": ["In HSE06 and r²SCAN the start lies under 0.03 eV below the top, and so is hardly a minimum.", "In r²SCAN another route's start, with the reactants placed otherwise, lies 0.33 eV under this one's, so the barrier from there is that much higher.", "The two paths differ in whether Al152–H275 changes, so some of the functionals' spread may come from that."], "conventions": "The reaction energy is the end's less the start's. Each is this route's own local minimum, with the reactants or the products side by side, and their lowest form can lie well under it. Atoms keep their numbers in the clean stack, but for added ones and the site's own H, which follow those, and z runs across the layers. Each near atom is given in one periodic image, so a bond may cross the cell's edge. An IAO charge is an atom's charge in our DFT code's intrinsic atomic orbitals.", "bonds_in_HSE06": {"broken": ["Al156–Al169", "H274–H275"], "formed": ["Al152–H274", "Al156–H274", "Al156–H275", "Al169–H275"]}, "barrier_eV": {"HSE06": 0.02, "HISS": 0.05}, "reverse_barrier_eV": {"HSE06": 2.39, "HISS": 2.64}, "reaction_energy_eV": {"HSE06": -2.37, "HISS": -2.59}, "agreement_of_the_functionals": {"spread_of_the_barrier": "0.05 eV, where HSE06's barrier is 0.02 eV", "all_give_the_reaction_energy_one_sign": true}, "paths": {"HSE06": {"distance_along_it_angstrom": [0.0, 0.96, 1.46, 2.13, 2.77, 3.47, 4.14], "uncorrected_energy_eV": [0.0, 0.01, 0.02, -0.61, -1.88, -2.31, -2.37], "lengths_angstrom": {"Al152–H274": [2.0, 1.89, 1.78, 1.61, 1.6, 1.63, 1.64], "Al156–Al169": [2.66, 2.66, 2.69, 2.87, 3.05, 3.14, 3.14], "Al156–H274": [2.62, 2.47, 2.34, 2.23, 2.07, 1.8, 1.76], "Al156–H275": [2.2, 2.06, 1.97, 1.7, 1.63, 1.66, 1.69], "Al169–H275": [3.44, 2.78, 2.43, 1.93, 1.65, 1.6, 1.57], "H274–H275": [0.76, 0.79, 0.83, 1.33, 1.94, 2.19, 2.21]}}}, "rates": {"about": "Estimates as (kT/h) exp(−barrier/kT), with any zero-point term above, and with no entropy or tunnelling. They are for atoms that already lie as at that end, so the supply of a reactant isn't in them. A barrier under 0.15 eV has none, nor has a path with no top between its ends, or an end that is held or that lies over a dip. The isotope ratio is from the harmonic partition functions of the modes above. An error of 0.1 eV is a factor of 18 at 125 °C, and of 6 at 400 °C.", "reverse at 125 °C": {"log10_per_second": {"HSE06": -17.1, "HISS": -20.2}, "spread_in_decades": 6.3, "rate_over_that_with_D_for_every_moving_H": 0.9}, "reverse at 400 °C": {"log10_per_second": {"HSE06": -4.6, "HISS": -6.5}, "spread_in_decades": 3.8, "rate_over_that_with_D_for_every_moving_H": 0.9}}, "electrons_in_HSE06": {"gap of amorphous InGaZn₄O₇, eV": 2.47, "start": {"iao_charges": {"H274": 0.1, "H275": 0.03, "Al156": 0.89, "Al152": 1.26, "Al169": 0.93}, "localised orbitals over the valence edge of amorphous InGaZn₄O₇": [{"eV": 1.58, "spin": "both", "filling": 1.0, "largest_shares": {"Al169": 0.29, "Al156": 0.28, "O109": 0.06, "O204": 0.06}}, {"eV": 5.74, "spin": "both", "filling": 0.0, "largest_shares": {"Al152": 0.08, "Al169": 0.07, "H275": 0.07, "H274": 0.05}}]}, "top": {"iao_charges": {"H274": -0.01, "H275": 0.07, "Al156": 0.93, "Al152": 1.24, "Al169": 0.93}, "localised orbitals over the valence edge of amorphous InGaZn₄O₇": [{"eV": 1.65, "spin": "both", "filling": 1.0, "largest_shares": {"Al169": 0.26, "Al156": 0.22, "H275": 0.13, "H274": 0.08}}]}, "end": {"iao_charges": {"H274": -0.29, "H275": -0.28, "Al156": 1.25, "Al152": 1.2, "Al169": 1.26}}}, "ends_in_HSE06": {"start": [{"atom": "H274", "bonds_angstrom": {"H275": 0.763}}, {"atom": "H275", "bonds_angstrom": {"H274": 0.763}}, {"atom": "Al156", "bonds_angstrom": {"O204": 1.772, "O82": 1.773, "O238": 1.92, "Al169": 2.663}, "bond_angles_degrees": [88.3, 97.0, 99.6, 102.9, 121.4, 150.4]}, {"atom": "Al152", "bonds_angstrom": {"O135": 1.707, "O113": 1.733, "O221": 1.735}, "bond_angles_degrees": [103.3, 114.3, 130.9]}, {"atom": "Al169", "bonds_angstrom": {"O100": 1.767, "O109": 1.853, "O198": 1.924, "Al156": 2.663}, "bond_angles_degrees": [94.8, 96.3, 97.9, 120.6, 122.9, 123.8]}], "end": [{"atom": "H274", "bonds_angstrom": {"Al152": 1.636, "Al156": 1.759}, "bond_angles_degrees": [165.3]}, {"atom": "H275", "bonds_angstrom": {"Al169": 1.569, "Al156": 1.687}, "bond_angles_degrees": [149.1]}, {"atom": "Al156", "bonds_angstrom": {"H275": 1.687, "O82": 1.746, "H274": 1.759, "O204": 1.795, "O238": 1.828}}, {"atom": "Al152", "bonds_angstrom": {"H274": 1.636, "O135": 1.742, "O221": 1.758, "O113": 1.763}, "bond_angles_degrees": [95.7, 99.5, 109.5, 110.6, 118.5, 124.7]}, {"atom": "Al169", "bonds_angstrom": {"H275": 1.569, "O100": 1.732, "O109": 1.785, "O198": 1.793}, "bond_angles_degrees": [102.6, 102.6, 105.9, 106.6, 109.4, 129.0]}]}, "near_atoms_in_HSE06_angstrom": {"start": {"H275": [-0.85, -0.64, -0.11], "H274": [-1.25, -0.85, 0.51], "Al156": [1.21, -1.41, -0.21], "Al152": [-1.3, 1.15, 0.5], "Al169": [2.11, 1.09, -0.39], "O82": [1.08, -1.66, 1.54], "O221": [-2.29, 0.95, -0.91], "O135": [-0.46, 2.64, 0.57], "O238": [-0.03, -2.78, -0.73], "O109": [2.12, 1.49, 1.42], "O263": [-1.08, -1.08, -2.52], "O113": [-1.62, 0.8, 2.17], "O100": [1.47, 2.19, -1.61], "Al193": [-2.79, -0.52, -1.87], "Ga1": [-0.24, -2.69, 2.29], "O204": [2.45, -2.24, -1.17], "O68": [-1.88, -2.75, 1.39], "In20": [0.66, 2.62, 2.49], "O214": [-2.98, -2.04, -0.94], "Al191": [-1.85, -3.6, -0.3], "O242": [-3.9, -0.47, 1.06], "Al175": [-3.34, -1.87, 1.91], "Al150": [1.47, -3.73, -1.44], "O198": [3.96, 1.55, -0.71], "Zn58": [-3.63, 1.13, 2.06], "Al189": [3.73, 1.38, 2.18], "O223": [-2.73, 3.64, -0.5], "O266": [3.65, -0.23, -2.76], "Al165": [2.09, 3.94, -1.41], "O205": [4.51, -0.03, 1.46], "O132": [1.99, -4.31, 0.23], "Al172": [3.89, -1.84, -2.05], "Al195": [4.67, 1.1, -2.27]}, "top, those over 0.1 Å from the start": {"H275": [0.0, 0.0, 0.0], "H274": [-0.67, -0.32, 0.36], "Al156": [1.28, -1.48, -0.21], "Al152": [-1.46, 1.25, 0.58], "O113": [-1.73, 0.91, 2.25], "Zn58": [-3.75, 1.1, 2.13]}, "end, those over 0.1 Å from the start": {"H275": [1.92, -0.14, -0.59], "H274": [-0.22, -0.24, -0.04], "Al156": [1.0, -1.5, -0.18], "Al152": [-1.16, 1.0, 0.46], "Al169": [2.27, 1.37, -0.36], "O238": [-0.09, -2.88, -0.69], "O204": [2.31, -2.2, -1.19], "O198": [4.0, 1.64, -0.74], "Zn58": [-3.55, 1.18, 2.0], "Al165": [2.09, 4.05, -1.45]}}, "run_times": ["r²SCAN relaxation in our DFT code (273 atoms): 41 s on 16 vCPUs (AMD EPYC).", "r²SCAN single point with a search for lower states in our DFT code, 5 runs (272 to 274 atoms): 141 to 668 s each on 16 vCPUs (AMD EPYC, Intel Xeon).", "sketches of the reaction's routes from a model of springs: 3 s on 2 vCPUs (AMD EPYC).", "searches for saddles and their ends with a learned potential, and not DFT (274 atoms): 70 s on one shared H100.", "r²SCAN single point in our DFT code, 4 runs (274 atoms): 52 to 116 s each on 16 vCPUs (AMD EPYC, Intel Xeon).", "r²SCAN relaxation of a reaction's end in our DFT code, 7 runs (272 to 274 atoms): 96 to 180 s each on 16 vCPUs (AMD EPYC, Intel Xeon).", "r²SCAN elastic band in our DFT code (274 atoms): 1,100 s on 16 vCPUs (AMD EPYC).", "HSE06 relaxation in our DFT code (273 atoms): 400 s on 16 vCPUs (AMD EPYC).", "HSE06 single point with a search for lower states in our DFT code (273 atoms): 607 s on 32 vCPUs (AMD EPYC).", "HSE06 relaxation of a reaction's end in our DFT code, 3 runs (272 to 274 atoms): 16 to 21 s each on one H200.", "HSE06 elastic band in our DFT code (274 atoms): 165 s on one H200.", "HSE06 single point with a search for lower states in our DFT code, 4 runs (272 to 274 atoms): 35 to 44 s each on one H200.", "HISS single point with a search for lower states in our DFT code, 4 runs (272 to 274 atoms): 52 to 75 s each on one H200.", "HISS single point with a search for lower states in our DFT code (273 atoms): 625 s on 32 vCPUs (AMD EPYC).", "RPBE single point with a search for lower states in our DFT code, 5 runs (272 to 274 atoms): 90 to 246 s each on 16 vCPUs (AMD EPYC, Intel Xeon).", "r²SCAN+rVV10 single point with a search for lower states in our DFT code, 5 runs (272 to 274 atoms): 199 to 504 s each on 16 vCPUs (AMD EPYC, Intel Xeon).", "r²SCAN displacements of hydrogen in our DFT code, 3 runs (274 atoms): 403 to 726 s each on 16 vCPUs (AMD EPYC, Intel Xeon)."]}